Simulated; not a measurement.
{"formula": "ZrIrPdCu", "space_group": "Pmmm", "property": "relaxed structure and formation energy", "method": {"name": "r²SCAN", "program": "our DFT code", "known_error": "On alloys and other crystals with few anions or none in our tests, it missed measured formation enthalpies by 0.05 eV per atom and volumes by 1.5% on average. Its competing phases and elements may have used any of our builds. Put on one zero, their energies agreed within 0.13 meV per atom in nine of ten, but about one magnetic run in fifty ended in another state."}, "notes": ["A learned potential took the relaxation's first steps, and DFT finished it. No distortion of lower symmetry was looked for, except any that an order of spins or orbitals brings, so the crystal may be unstable against one.", "The values with spin–orbit coupling rest on a further run, with no atom moved. All the others leave it out. In our tests on six compounds, our DFT code and VASP differed by 0.01 eV per atom on average in the coupling's effect on the formation energy.", "The hull is built from a list of measured and predicted phases of these elements, in the same method. Most of those were relaxed by a learned potential and then loosely by DFT, which in a few left the potential's cell as it was.", "In our tests the cohesive energies of 22 transition metals missed by 0.4 eV per atom on average, and a compound carries its elements' errors in proportion.", "The states at the Fermi level are averaged over about 0.1 eV.", "The formation energy is relative to ω-Zr (lower in r²SCAN than its usual form), fcc Ir, fcc Pd (ferromagnetic in r²SCAN, unlike the real metal; the moments lower that metal by about 10 meV per Pd atom) and fcc Cu.", "Our list of phases has no other structure of this formula, so none was compared."], "structure": {"cell": {"a": 3.701, "b": 3.949, "c": 4.164}, "sites": [["Zr", "1a", 0, 0, 0], ["Ir", "1f", 0.5, 0.5, 0], ["Pd", "1d", 0.5, 0, 0.5], ["Cu", "1g", 0, 0.5, 0.5]], "relaxed_in": "r²SCAN", "before_relaxation": {"source": "a calculated one from the Alexandria database", "space_group": "Pmmm", "cell": {"a": 3.74, "b": 3.977, "c": 4.217}, "sites": [["Zr", "1a", 0, 0, 0], ["Ir", "1f", 0.5, 0.5, 0], ["Pd", "1d", 0.5, 0, 0.5], ["Cu", "1g", 0, 0.5, 0.5]]}}, "values": {"formation_energy_eV_per_atom": -0.62, "energy_above_hull_meV_per_atom": 43, "cohesive_energy_eV_per_atom": 5.82, "band_gap_eV": 0.0, "states_at_fermi_level_per_eV_per_atom": 0.19, "unenhanced_sommerfeld_coefficient_mJ_per_K2_per_mol_of_atoms": 0.46, "density_g_per_cm3": 12.37, "volume_Å3_per_atom": 15.21, "magnetic_order": "none", "formation_energy_with_spin_orbit_eV_per_atom": -0.609, "band_gap_with_spin_orbit_eV": 0.0, "states_at_fermi_level_with_spin_orbit_per_eV_per_atom": 0.2, "dimensions_of_bonding": 3, "is_polar": false, "nearest_neighbours_Å": {"Pd–Cu": 2.71, "Zr–Ir": 2.71}, "neighbours": {"Zr": "4 Ir at 2.71 Å, 4 Pd at 2.79 Å and 4 Cu at 2.87 Å [cuboctahedron]", "Ir": "4 Zr at 2.71 Å, 4 Cu at 2.79 Å and 4 Pd at 2.87 Å [cuboctahedron]", "Pd": "4 Cu at 2.71 Å, 4 Zr at 2.79 Å and 4 Ir at 2.87 Å [cuboctahedron]", "Cu": "4 Pd at 2.71 Å, 4 Ir at 2.79 Å and 4 Zr at 2.87 Å [cuboctahedron]"}, "shortest_distances_of_other_pairs_Å": {"Zr–Zr": 3.7, "Ir–Ir": 3.7, "Pd–Pd": 3.7, "Cu–Cu": 3.7}, "lowest_mixture_of_other_formulas": [{"formula": "ZrIr2", "space_group": "I4_1/amd", "share_of_atoms": 0.375, "formation_energy_eV_per_atom": -0.863, "structure_is_from": "Alexandria"}, {"formula": "ZrPdCu4", "space_group": "F-43m", "share_of_atoms": 0.375, "formation_energy_eV_per_atom": -0.342, "structure_is_from": "OQMD"}, {"formula": "ZrPd3", "space_group": "P6_3/mmc", "share_of_atoms": 0.25, "formation_energy_eV_per_atom": -0.847, "structure_is_from": "the Materials Project"}], "energy_above_that_mixture_meV_per_atom": 43}, "notes_on_the_results": {"notes": ["No lower state came from starting with parallel spins.", "Its electrons could fill whole bands, but these overlap the next by at least 1.48 eV."]}, "run_times": {"relaxation_and_ground_state": ["The learned potential PET-MAD, first guess at the structure, which DFT may not use (4 atoms): 10 s on 4 vCPUs (Intel Xeon).", "Our DFT code, r²SCAN single point, 4 runs (4 atoms): from 7 s (504 k-points, light settings) to 11 s (504 k-points, spin-polarised, light settings) on 4 vCPUs (AMD EPYC), summing to 36 s.", "Our DFT code, r²SCAN relaxation (4 atoms, 640 k-points, 5 steps): 14 s on 4 vCPUs (AMD EPYC).", "Our DFT code, r²SCAN relaxation (4 atoms, 3,432 k-points, 5 steps): 17 s on 16 vCPUs (AMD EPYC).", "Our DFT code, r²SCAN single point with band energies (4 atoms, 720 k-points, bands at 560 k-points): 15 s on 4 vCPUs (AMD EPYC).", "Our DFT code, r²SCAN single point with density of states (4 atoms, 2,662 k-points): 25 s on 4 vCPUs (AMD EPYC).", "Our DFT code, r²SCAN+SOC single point with density of states (4 atoms, 2,662 k-points): 31 s on 16 vCPUs (AMD EPYC).", "Together these used 19 vCPU-minutes."]}}